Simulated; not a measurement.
{"step": "CH3CC* → CH2CC* + H*", "face": "Ru(10-11)", "about": "Part of a network of reactions for the thermal atomic layer deposition of Ru on itself. The slab was cut from the crystal at rev-vdW-DF2's lattice (a = 2.711, c = 4.276 Å), and is 6.5 Å thick, with its lowest 50% of atoms held. In rev-vdW-DF2 its surface energy is 10% above that of the lowest face that was tried, (0001). In rev-vdW-DF2's tests of this slab with Cl, CO and an adatom, a finer k-mesh than the energies' moved an energy of adsorption by up to 0.02 eV (1.0%), a wider cell (where the site was the same) by 0.008 eV (0.4%), and more held layers by 0.09 eV (4.8%), where the percentages are of those energies' mean size.", "method": "Plane-wave PAW DFT in our DFT code. rev-vdW-DF2 made the structures and vibrations, from starts that learned potentials proposed, and r²SCAN+rVV10, optB88-vdW and RPBE are single points on those structures. optB88-vdW is close kin to rev-vdW-DF2, so their agreement shows little, and RPBE has no dispersion, so it binds large fragments too weakly. A star marks what is adsorbed. Each fragment is alone in its cell on a clean face, where a film that grows is crowded and rough. Energies are electronic, with no zero-point energy unless they say so. The slab is Ru56, with its lowest 28 atoms held, in a cell of 0.93 nm² by 22.5 Å, with a dipole correction. Its k-mesh is 2×2 shifted for structures and 3×3 for energies, which are extrapolated from a Gaussian smearing of 0.2 eV. Each energy had a search for lower electronic states. rev-vdW-DF2's also tested for a magnet, and the other methods have spin only where it found one. Wavenumbers are with the slab held still, so by the reduced mass the stretch of a bond to one of its atoms is too low, by up to about half where that atom is much the lighter. Reactants and products are each at their lowest found, and apart, from runs that aren't among those timed here. Atoms count as bonded within 1.22 times the sum of their covalent radii plus 0.1 Å, and hollows of different stacking aren't told apart.", "search": "The learned potential PET-MAD began 18 scans and 40 guesses with the bonds half made, and refined the lowest, which it also tried at 24 other places. Another learned potential climbed from 32 copies of the lowest tops. DFT tried 4 of the lowest paths, and a lower one may exist. Moves between sites and conformers are taken to be faster than the step. One calculator jumped between all these structures, which is the likely cause of any warning on its trajectory's energy.", "known_errors": ["Against 15 barriers of small molecules on Ru, Rh, Ir and NiAl, derived from measurements (three are those of functionals that match molecular beams, one of them RPBE), the mean absolute error was 0.41 eV (46% of the mean size) in rev-vdW-DF2, 0.50 (55%) in r²SCAN+rVV10, 0.35 (39%) in optB88-vdW and 0.16 (18%) in RPBE. On average rev-vdW-DF2 put the 7 from the gas 0.56 eV (77%) too low, the 5 splittings on the surface 0.29 eV (31%) too low and the 3 recombinations 0.28 eV (22%) too high. In rev-vdW-DF2, 29 differences between them of over 0.2 eV (0.87 on average) were 58% off, and 86% had the right sign. So rev-vdW-DF2 missed our pass mark (0.2 eV and 25%, with differences under 50% off and 85% right in sign). RPBE met it. Trends between faces are barely tested. No measured case had a halogen, a precursor or a large ligand, or was on Mo or a silicide.", "A random 162 steps were searched again on PET-MAD alone, about three times as hard and from another seed. In rev-vdW-DF2 its top was over 0.1 eV lower (about 14% of a typical barrier) in 24, and that much higher in 11. Only 10 of the lower ones were converged saddles that lead to the products, and those were at most 0.5 eV lower.", "As a test of the program alone, VASP made r²SCAN+rVV10 single points on the same structures for 1099 steps of smaller fragments without spin. Its barriers differed from our DFT code's by a mean 0.004 eV (0.6% of their mean size), and by at most 0.03."], "outcome": "The top is a saddle that was converged on DFT's forces, with a negative curvature along its mode. DFT relaxations from its two sides gave the structures before and after it. Those could stop at 0.05 eV/Å, so either may be a shelf and no true minimum.", "top_above_the_reactants_eV": {"rev-vdW-DF2": 0.67, "r²SCAN+rVV10": 0.62, "optB88-vdW": 0.76, "RPBE": 0.86, "range": "0.24 eV, 33% of their mean size (0.14 eV without RPBE)"}, "reaction_energy_eV": {"rev-vdW-DF2": -0.06, "r²SCAN+rVV10": -0.19, "optB88-vdW": 0.02, "RPBE": 0.18, "range": "0.37 eV, 329% of their mean size (0.21 eV without RPBE)", "signs": "differ, but only by RPBE's"}, "rates": {"about": "By transition-state theory, at kT/h over the highest in free energy of the top and the two sides, with no tunnelling, diffusion or count of equivalent paths. Where two fragments meet, a constant is per site, and is to be multiplied by both coverages. The adsorbate's atoms vibrate harmonically on a rigid slab, with imaginary modes and those under 50 cm⁻¹ raised to that, which understates the entropy of what is loosely bound.", "°C": [200, 300, 400], "forward": {"rev-vdW-DF2_zero_point_change_to_the_top_eV": -0.13, "rev-vdW-DF2_prefactor_over_the_top_at_300_°C_per_s": "2.3e+12", "log10_rate_constant_per_s": {"rev-vdW-DF2": [6.6, 7.6, 8.4], "r²SCAN+rVV10": [7.2, 8.1, 8.8], "optB88-vdW": [5.7, 6.9, 7.7], "RPBE": [4.6, 6.0, 6.9], "range": [2.6, 2.1, 1.9], "range_without_RPBE": [1.5, 1.2, 1.1]}}, "backward": {"rev-vdW-DF2_zero_point_change_to_the_top_eV": -0.02, "rev-vdW-DF2_prefactor_over_the_top_at_300_°C_per_s": "1.4e+13", "log10_rate_constant_per_s": {"rev-vdW-DF2": [5.4, 6.8, 7.8], "r²SCAN+rVV10": [4.6, 6.1, 7.2], "optB88-vdW": [5.4, 6.8, 7.8], "RPBE": [6.0, 7.3, 8.2], "range": [1.4, 1.2, 1.0], "range_without_RPBE": [0.8, 0.7, 0.6]}}}, "in_rev-vdW-DF2": {"apart": {"CH3CC*": "C to 4 Ru; C to 2 Ru", "CH2CC*": "C to 4 Ru; C to 2 Ru; C to 1 Ru", "H*": "H to 3 Ru"}, "along_the_path": {"before": {"eV_against_the_top_on_the_structures_mesh": -0.67, "parting_C3–H4_Å": 1.1, "bonded": "C to 4 Ru; C to 2 Ru"}, "top": {"eV_against_the_top_on_the_structures_mesh": 0.0, "parting_C3–H4_Å": 1.55, "bonded": "C to 4 Ru; C to 2 Ru; C to 1 Ru; H to 1 Ru"}, "after": {"eV_against_the_top_on_the_structures_mesh": -0.51, "parting_C3–H4_Å": 2.45, "bonded": "C to 4 Ru; C to 2 Ru; C to 1 Ru; H to 3 Ru"}}, "at_the_top": {"bonds_to_the_slab_Å": {"C1–Ru(s)": [2.02, 2.04, 2.32, 2.35], "C2–Ru(s)": [2.06, 2.13], "C3–Ru(s)": [2.29], "H4–Ru(s)": [1.7]}, "own_bonds_Å": {"C1–C2": 1.4, "C2–C3": 1.44, "C3–H5": 1.1, "C3–H6": 1.09}, "bader_charge_e": -0.73, "bader_charges_e": {"C1": -0.49, "C2": -0.27, "C3": -0.05, "H4": -0.04, "H5": 0.07, "H6": 0.06}, "work_function_eV": {"clean": 5.2, "with_it": 4.68}, "d_band_centre_of_the_bonded_atoms_when_clean_eV": -1.38, "largest_move_of_a_slab_atom_Å": 0.17, "wavenumbers_cm-1": "862i 155 238 243 298 377 414 509 542 885 996 1052 1085 1363 1411 1741 2992 3080", "structure_Å": "C1 0.00 0.00 0.91; C2 0.12 1.26 1.51; C3 -0.82 1.95 2.34; H4 -2.11 2.34 1.58; H5 -1.36 1.34 3.08; H6 -0.55 2.95 2.68; Ru(s) 1.23 1.63 -0.19; Ru(s) 1.25 -1.12 -0.23; Ru(s) -1.47 1.67 0.16; Ru(s) -1.42 -1.18 0.06"}}, "run_times": ["a search for a fragment's poses with the learned potential PET-MAD (62 atoms): 537 s on 16 vCPUs (Intel Xeon).", "a search for a step's saddles with the learned potential PET-MAD (62 atoms): 370 s on 16 vCPUs (Intel Xeon).", "rev-vdW-DF2 search for a saddle and its ends in our DFT code, with the learned potential PET-MAD choosing the steps, 2 runs (62 atoms): 306 to 509 s each on 16 vCPUs (AMD EPYC).", "rev-vdW-DF2 relaxation of a slab in our DFT code (56 atoms): 27 s on 16 vCPUs (AMD EPYC).", "rev-vdW-DF2 single point on a slab in our DFT code, with a search for lower electronic states, 3 runs (56 to 62 atoms): 19 to 480 s each on 16 vCPUs (AMD EPYC, Intel Xeon).", "r²SCAN+rVV10 single point on a slab in our DFT code, with a search for lower electronic states, 2 runs (56 to 62 atoms): 113 to 134 s each on 16 vCPUs (AMD EPYC).", "optB88-vdW single point on a slab in our DFT code, with a search for lower electronic states, 2 runs (56 to 62 atoms): 45 to 77 s each on 16 vCPUs (AMD EPYC, Intel Xeon).", "RPBE single point on a slab in our DFT code, with a search for lower electronic states, 2 runs (56 to 62 atoms): 38 to 65 s each on 16 vCPUs (AMD EPYC, Intel Xeon).", "searches for saddles and their ends with a learned potential, and not DFT (62 atoms): 17 s on one shared H100.", "rev-vdW-DF2 force constants of an adsorbate by finite differences in our DFT code (62 atoms): 1,288 s on 16 vCPUs (Intel Xeon)."]}